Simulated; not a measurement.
{"material": "amorphous SiO₂/largely crystalline HfO₂ with an oxide layer of 75% Zr and 25% Sr", "family": "dipole layers between amorphous silica and largely crystalline hafnia", "design": {"dopant": "Sr", "codopant": "Zr", "share": 75}, "added_cations_1e14_per_cm2": {"Sr": 1.81, "Zr": 5.44}, "method": "Learned potentials made this structure. NEP89 quenched the two films, and PET-MAD relaxed them, and then, with every mass set to 25 u, melted the middle of the stack at 5000 K, held it at 3200 K for 4.5 ps, cooled it to 1400 K in 9 ps and then to 100 K, and relaxed it. r²SCAN at 500 eV (PAW, Γ point, dipole correction) then relaxed it for up to 12 steps, towards 0.12 eV/Å. Atoms tagged 0 stayed where the potentials put them, and those tagged 2 moved as one body. The undoped stacks' and crystalline oxides' values were calculated beforehand in the DFT code, with the same PAW files. A threshold shift is the vacuum step of a blank, which is the same stack with a layer of HfO₂, less this stack's.", "check_against_measurements": "This method missed its check: for six elements, differences between mean shifts were 0.32 V off, where 0.25 was allowed and predicting no change gives 0.44. That supports a large change's direction, and not its size. The other quantities are unchecked. Measured with Sr alone, in other stacks: the most negative of five caps of unknown dose (Kirsch et al., Applied Physics Letters, 2008), whose shifts were 0.25 to 0.6 V in size (Sivasubramani et al., VLSI Symposium 2007). No measured shift was compared for Zr.", "limits": "There is no silicon channel, gate metal or fixed charge, and the layer was put at the interface by hand. The potentials have no explicit long-range electrostatics. PET-MAD's energies favour large dipoles more than r²SCAN's do, so it probably exaggerates differences between layers. The slab's free faces can set its gap. The melt's height is fixed by an assumed volume for each oxide, which the added thickness mostly repeats.", "note": "This is one small glass. Its step scatters from glass to glass by 0.6 to 1.2 V, depending on the layer, so only the mean of many is a prediction. A state's shares are as the DFT code divides it among the atoms, and another division would give other shares.", "zero_of_the_shifts": "The blank only adds HfO₂ to HfO₂, which should shift nothing, yet its vacuum step lies 0.26 ± 0.05 V from that of the stack with no layer, for an unknown cause. So the zero of these shifts is unsure by about that much, and those from the blank were mostly more negative than the measured ones.", "threshold_shift_of_all_cells_V": {"mean": -0.429, "standard_error": 0.064, "cells": 127, "mean_from_the_stack_with_no_layer": -0.161}, "r2SCAN": {"vacuum_step_hafnia_less_silica_eV": -1.373, "slab_gap_eV": 4.288, "highest_filled_state_shares": {"O": 0.95, "Si": 0.01, "Hf": 0.01, "Zr": 0.04, "Sr": 0.0}, "lowest_empty_state_shares": {"O": 0.4, "Si": 0.0, "Hf": 0.6, "Zr": 0.0, "Sr": 0.0}, "threshold_shift_V": -0.254, "largest_force_left_eV_per_angstrom": 0.062, "dopants": {"Sr": {"effective_coordination_number": 5.75, "oxygen_bond_angstrom": 2.551, "share_of_its_oxygens_on_Si": 0.18, "share_of_its_oxygens_on_Hf": 0.73}, "Zr": {"effective_coordination_number": 4.88, "oxygen_bond_angstrom": 2.044, "share_of_its_oxygens_on_Si": 0.23, "share_of_its_oxygens_on_Hf": 0.55}}, "Si_O_Si_bridges": 45, "oxygens_on_one_Si": 6, "O_O_bonds": 0}, "structure_from_the_learned_potentials": {"cell_angstrom": [10.5, 10.5, 29.0], "elements": "O O O Si O Si Si Si O O O O O O Si O Si Si O O O O O O Si O Si O O Si Si Si O Si O O O Si Si O O O O O O O O Si O O O Si O Si O O O O O O Si O Si O Si O Si O Si O Si O O O O O O O Hf O O O O O O Hf Hf Hf O Hf O Hf O O Hf O O O O O O O O O O Hf O O Hf O O O O Hf O Hf Hf O O O O Hf O Hf O O Hf O O O Hf Hf O O Hf Hf Hf Hf O Hf Hf O O Hf O O Zr O Zr Zr O O Zr Sr O O O O Zr O Zr O Sr O O O", "tags": "1010001111111110011110001100010101011111001110111010111000000010011100001121121121221222111112221212112112221122111122222121122111112122222122211111111111111111111111", "positions_angstrom": [[4.23, 8.566, 10.716], [4.009, 0.845, 5.742], [1.011, 1.981, 12.414], [4.506, 9.771, 5.857], [3.148, 3.468, 6.209], [2.521, 4.906, 6.806], [3.405, 5.032, 9.81], [8.956, 2.983, 9.227], [6.718, 9.359, 14.494], [10.033, 5.956, 10.981], [8.673, 2.298, 12.347], [0.368, 10.275, 11.456], [2.093, 5.548, 10.652], [9.212, 6.314, 13.661], [5.222, 2.998, 13.592], [4.399, 2.02, 8.102], [7.486, 9.611, 6.048], [3.679, 1.948, 9.637], [4.109, 1.809, 13.734], [2.202, 1.301, 10.082], [5.262, 10.155, 12.539], [7.993, 0.663, 5.907], [10.472, 0.589, 6.291], [8.596, 8.468, 5.634], [5.028, 10.005, 10.938], [6.396, 7.45, 11.672], [9.773, 7.464, 6.19], [3.448, 8.718, 5.146], [9.188, 4.302, 8.319], [3.989, 0.194, 13.447], [3.411, 1.947, 6.804], [9.347, 5.381, 12.336], [0.634, 7.739, 5.3], [10.195, 2.792, 11.98], [2.069, 1.305, 7.463], [2.769, 0.024, 12.361], [0.816, 7.757, 12.12], [10.112, 8.883, 11.771], [0.994, 6.709, 10.847], [7.559, 3.009, 10.049], [2.666, 6.396, 6.098], [0.243, 10.16, 8.687], [9.442, 8.559, 10.298], [3.606, 3.471, 10.156], [10.383, 4.196, 12.818], [9.349, 5.873, 6.117], [6.179, 9.78, 9.803], [1.638, 0.756, 11.512], [1.254, 7.713, 9.601], [8.902, 1.745, 8.185], [4.611, 1.008, 10.517], [9.834, 4.478, 6.831], [4.617, 5.848, 10.492], [7.475, 3.214, 11.658], [10.154, 2.933, 10.348], [1.863, 9.152, 6.986], [10.144, 7.732, 7.767], [6.03, 9.548, 5.275], [9.42, 3.087, 6.025], [0.948, 4.583, 6.979], [9.185, 1.55, 6.585], [3.348, 5.159, 8.163], [5.308, 7.307, 10.455], [7.209, 9.273, 7.611], [2.166, 7.961, 5.871], [5.998, 2.917, 12.164], [10.487, 8.596, 9.063], [7.901, 4.763, 11.972], [1.078, 0.036, 7.347], [4.611, 9.432, 7.454], [5.838, 8.989, 8.409], [5.655, 7.423, 8.797], [0.663, 4.096, 20.065], [2.272, 6.326, 14.813], [1.756, 4.227, 23.802], [3.585, 10.036, 14.81], [0.797, 5.992, 18.368], [4.195, 0.718, 23.852], [9.912, 0.714, 18.39], [8.544, 4.278, 19.893], [1.791, 2.48, 21.845], [5.954, 0.744, 16.686], [1.755, 0.727, 23.798], [7.008, 7.721, 23.803], [3.208, 0.718, 19.934], [5.633, 4.221, 22.329], [0.385, 4.224, 22.326], [8.301, 5.97, 23.427], [3.631, 2.379, 18.052], [7.45, 2.57, 19.776], [5.943, 0.712, 20.055], [2.145, 5.953, 19.793], [6.353, 2.769, 14.714], [4.198, 4.22, 23.853], [5.632, 0.719, 22.33], [9.446, 0.723, 23.854], [8.541, 7.699, 19.944], [1.793, 9.472, 21.844], [0.674, 7.812, 20.152], [9.449, 4.222, 23.852], [6.15, 5.944, 18.198], [3.197, 4.098, 19.943], [9.764, 2.475, 22.036], [8.07, 4.282, 16.212], [8.785, 6.031, 18.042], [8.299, 9.47, 23.428], [9.769, 9.475, 22.039], [4.516, 2.47, 22.039], [7.425, 9.393, 19.766], [6.245, 2.778, 18.152], [7.043, 5.972, 21.843], [9.767, 5.972, 22.033], [3.629, 9.498, 18.126], [4.669, 4.212, 18.506], [8.63, 0.762, 16.305], [10.08, 4.255, 18.259], [8.298, 2.472, 23.429], [4.518, 9.469, 22.036], [7.044, 9.466, 21.846], [7.008, 4.224, 23.799], [1.757, 7.72, 23.796], [4.792, 0.677, 18.39], [1.794, 5.968, 21.84], [10.067, 7.711, 18.383], [0.16, 7.503, 16.332], [4.518, 5.97, 22.036], [0.382, 0.725, 22.329], [5.957, 4.242, 20.204], [0.62, 0.731, 20.137], [4.626, 7.378, 16.438], [2.104, 9.509, 19.73], [2.07, 2.397, 19.682], [9.449, 7.72, 23.849], [8.793, 9.404, 18.096], [0.385, 7.721, 22.324], [5.636, 7.719, 22.329], [3.049, 5.969, 23.425], [3.048, 2.471, 23.428], [4.198, 7.719, 23.853], [7.446, 5.977, 19.786], [3.049, 9.468, 23.427], [7.041, 2.47, 21.846], [7.005, 0.72, 23.799], [4.698, 7.687, 18.482], [8.0, 7.713, 15.937], [3.195, 7.786, 19.947], [0.328, 6.011, 15.143], [6.217, 9.197, 18.144], [7.342, 2.373, 16.372], [7.335, 7.832, 13.492], [8.838, 2.524, 18.149], [4.3, 4.308, 13.744], [7.328, 9.669, 16.337], [2.382, 8.65, 16.101], [0.865, 2.314, 18.02], [0.414, 4.404, 16.267], [5.963, 7.692, 20.191], [8.466, 0.713, 19.852], [4.27, 5.864, 15.056], [6.251, 6.262, 14.524], [7.175, 6.007, 16.387], [4.47, 4.46, 16.432], [2.523, 2.873, 15.855], [0.843, 9.548, 18.11], [3.597, 5.952, 18.391], [8.964, 8.884, 12.861]]}, "structure_after_r2SCAN": {"cell_angstrom": [10.5, 10.5, 29.0], "elements": "O O O Si O Si Si Si O O O O O O Si O Si Si O O O O O O Si O Si O O Si Si Si O Si O O O Si Si O O O O O O O O Si O O O Si O Si O O O O O O Si O Si O Si O Si O Si O Si O O O O O O O Hf O O O O O O Hf Hf Hf O Hf O Hf O O Hf O O O O O O O O O O Hf O O Hf O O O O Hf O Hf Hf O O O O Hf O Hf O O Hf O O O Hf Hf O O Hf Hf Hf Hf O Hf Hf O O Hf O O Zr O Zr Zr O O Zr Sr O O O O Zr O Zr O Sr O O O", "tags": "1010001111111110011110001100010101011111001110111010111000000010011100001121121121221222111112221212112112221122111122222121122111112122222122211111111111111111111111", "positions_angstrom": [[4.242, 8.502, 10.766], [4.009, 0.845, 5.742], [1.023, 1.963, 12.416], [4.506, 9.771, 5.857], [3.148, 3.468, 6.209], [2.521, 4.906, 6.806], [3.413, 5.008, 9.803], [8.992, 2.975, 9.202], [6.608, 9.195, 14.338], [10.056, 5.948, 10.867], [8.711, 2.279, 12.316], [0.318, 10.28, 11.428], [2.118, 5.57, 10.638], [9.201, 6.267, 13.518], [5.212, 3.066, 13.341], [4.399, 2.02, 8.102], [7.486, 9.611, 6.048], [3.652, 1.923, 9.624], [3.998, 1.977, 13.408], [2.167, 1.281, 10.073], [5.171, 10.199, 12.561], [7.993, 0.663, 5.907], [10.472, 0.589, 6.291], [8.596, 8.468, 5.634], [5.001, 9.963, 10.955], [6.453, 7.39, 11.588], [9.773, 7.464, 6.19], [3.448, 8.718, 5.146], [9.188, 4.302, 8.319], [3.91, 0.347, 13.39], [3.411, 1.947, 6.804], [9.345, 5.359, 12.191], [0.634, 7.739, 5.3], [10.227, 2.776, 11.944], [2.069, 1.305, 7.463], [2.683, -0.052, 12.379], [0.793, 7.748, 12.088], [10.084, 8.878, 11.746], [1.013, 6.723, 10.805], [7.59, 2.955, 9.979], [2.666, 6.396, 6.098], [0.243, 10.16, 8.687], [9.43, 8.536, 10.273], [3.563, 3.441, 10.147], [10.412, 4.212, 12.728], [9.349, 5.873, 6.117], [6.158, 9.763, 9.818], [1.605, 0.728, 11.493], [1.281, 7.755, 9.585], [8.902, 1.745, 8.185], [4.539, 0.937, 10.492], [9.834, 4.478, 6.831], [4.653, 5.794, 10.448], [7.514, 3.152, 11.571], [10.193, 2.918, 10.318], [1.863, 9.152, 6.986], [10.144, 7.732, 7.767], [6.03, 9.548, 5.275], [9.42, 3.087, 6.025], [0.948, 4.583, 6.979], [9.185, 1.55, 6.585], [3.348, 5.159, 8.163], [5.321, 7.258, 10.431], [7.209, 9.273, 7.611], [2.166, 7.961, 5.871], [6.04, 2.784, 11.981], [10.488, 8.6, 9.053], [7.915, 4.71, 11.857], [1.078, 0.036, 7.347], [4.611, 9.432, 7.454], [5.838, 8.989, 8.409], [5.655, 7.423, 8.797], [0.805, 3.895, 19.717], [2.325, 6.261, 14.408], [1.896, 4.049, 23.437], [3.447, 10.527, 14.877], [0.93, 5.822, 18.063], [4.335, 0.54, 23.487], [10.04, 0.544, 18.073], [8.67, 4.117, 19.542], [1.931, 2.302, 21.48], [6.162, 0.651, 16.449], [1.895, 0.549, 23.433], [7.148, 7.544, 23.438], [3.34, 0.521, 19.632], [5.772, 4.043, 21.964], [0.524, 4.046, 21.961], [8.441, 5.792, 23.061], [3.792, 2.161, 17.753], [7.572, 2.426, 19.394], [6.071, 0.569, 19.676], [2.301, 5.77, 19.45], [6.262, 2.79, 14.536], [4.338, 4.042, 23.488], [5.772, 0.541, 21.965], [9.585, 0.545, 23.489], [8.65, 7.512, 19.566], [1.933, 9.294, 21.479], [0.796, 7.664, 19.802], [9.588, 4.044, 23.487], [6.288, 5.789, 17.709], [3.332, 3.908, 19.582], [9.904, 2.297, 21.671], [8.403, 4.086, 15.742], [8.934, 5.83, 17.694], [8.439, 9.292, 23.063], [9.909, 9.297, 21.674], [4.656, 2.292, 21.674], [7.546, 9.218, 19.413], [6.465, 2.812, 17.72], [7.182, 5.795, 21.478], [9.907, 5.794, 21.668], [3.694, 9.34, 17.782], [4.77, 4.013, 18.102], [8.779, 0.621, 15.885], [10.245, 4.068, 17.918], [8.438, 2.294, 23.064], [4.657, 9.291, 21.671], [7.184, 9.288, 21.48], [7.147, 4.046, 23.434], [1.897, 7.543, 23.431], [4.887, 0.45, 18.044], [1.933, 5.791, 21.475], [10.195, 7.539, 18.042], [0.271, 7.292, 16.023], [4.658, 5.792, 21.671], [0.521, 0.548, 21.964], [6.077, 4.097, 19.833], [0.747, 0.544, 19.791], [4.447, 7.355, 16.094], [2.215, 9.332, 19.374], [2.227, 2.205, 19.349], [9.589, 7.542, 23.484], [8.912, 9.257, 17.771], [0.524, 7.543, 21.959], [5.776, 7.541, 21.964], [3.188, 5.791, 23.06], [3.187, 2.294, 23.062], [4.337, 7.541, 23.488], [7.528, 5.797, 19.398], [3.189, 9.29, 23.062], [7.181, 2.292, 21.481], [7.144, 0.543, 23.434], [4.775, 7.54, 18.092], [8.132, 7.614, 15.623], [3.318, 7.624, 19.592], [0.463, 5.803, 14.821], [6.31, 9.028, 17.799], [7.522, 2.254, 15.993], [7.375, 7.711, 13.398], [8.982, 2.345, 17.799], [4.437, 4.457, 13.286], [7.47, 9.556, 16.054], [2.378, 8.607, 15.685], [1.012, 2.101, 17.684], [0.633, 4.231, 15.983], [6.085, 7.493, 19.818], [8.585, 0.553, 19.516], [4.264, 5.74, 14.83], [6.307, 6.125, 14.412], [7.488, 5.796, 16.034], [4.262, 4.239, 16.088], [2.53, 2.468, 15.58], [0.948, 9.377, 17.743], [3.781, 5.777, 18.104], [8.961, 8.894, 12.851]]}, "run_times": ["melt and quench of 2 cells with the learned potential PET-MAD, 64 runs (166 atoms): 2,000 to 5,212 s each on 4 vCPUs (AMD EPYC, Intel Xeon).", "r²SCAN relaxation, 128 runs (166 atoms): 101 to 847 s each on 16 vCPUs (AMD EPYC, Intel Xeon).", "HSE06 single point, 4 runs (166 atoms): 490 to 643 s each on 16 vCPUs (AMD EPYC)."]}